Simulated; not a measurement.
{"formula": "Yb2Co17", "space_group": "P6_3/mmc", "property": "Bader charges", "method": {"name": "r²SCAN, with Bader's analysis of the density", "program": "our DFT code", "known_error": "In our tests on over 100 crystals, our DFT code's and VASP's mean charges of an element differed by 0.01 e in the median, and by about 0.3 e at most, in perchlorates, where our DFT code's match a calculation with all the electrons."}, "notes": ["Sites are numbered by element in the order of the structure's list, and are given only where an element's atoms differ by 0.05 e or more.", "A Bader charge is not an oxidation state: in a salt it's usually smaller, and in an alloy it also counts how the atoms share the space.", "Our own script averages the atoms' charges, and gives any maximum of the density on a bond between two like atoms of a non-metal or metalloid to those atoms.", "Electrons between the atoms, as in an electride, count as an atom's unless the density has a maximum there.", "The values leave out spin–orbit coupling.", "The remaining notes are on the crystal's structure and ground state.", "r²SCAN binds trivalent Yb too weakly, by about 0.6 eV for each Yb atom beyond its usual error, and divalent YbCl₂ by 0.4, in our tests against measurement. It also puts Yb's filled 4f levels too high, which narrows the gap of a compound of divalent Yb or closes it.", "r²SCAN can give a metal moments that are too large, or that the real one lacks, and can choose the wrong order."], "caution": "The crystal's structure or ground state is in some doubt; see the notes after the results.", "structure": {"cell": {"a": 8.241, "c": 8.041}, "sites": [["Yb", "2b", 0, 0, 0.25], ["Yb", "2c", "1/3", "2/3", 0.25], ["Co", "4f", "1/3", "2/3", 0.6073], ["Co", "6g", 0.5, 0, 0], ["Co", "12j", 0.3715, 0.0426, 0.25], ["Co", "12k", 0.1665, 0.333, 0.0166]], "relaxed_in": "r²SCAN", "starting_structure": "a calculated one from the Materials Project"}, "values": {"mean_charges_e": {"Yb": 1.43, "Co": -0.17}, "charges_of_unlike_sites_e": {"Co1": 0.0, "Co2": -0.2, "Co3": -0.15, "Co4": -0.22}, "mean_basin_volumes_Å3": {"Yb": 14.1, "Co": 12.2}}, "ground_state": {"method": "r²SCAN", "program": "our DFT code", "energy_above_hull_meV_per_atom": 0, "magnetic_order": "ferromagnetic", "kind_of_order_is_decided_in_this_method": false}, "notes_on_the_results": {"notes": ["The remaining notes are on the crystal's structure and ground state.", "The magnetic order is undecided, since a search that included doubled cells couldn't be completed, and an order in one may lie lower."]}, "run_times": {"this_property": ["Our DFT code, r²SCAN single point with Bader charges, with its SCF unconverged (38 atoms, 6×6×6 k-mesh, spin-polarised): 6.7 min on 16 vCPUs (AMD EPYC).", "Our DFT code, r²SCAN single point with Bader charges (38 atoms, 6×6×6 k-mesh, spin-polarised): 40 min on 32 vCPUs (Intel Xeon).", "Together these used 23 vCPU-hours."]}}